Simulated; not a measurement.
{"formula": "Ba3Ga3Si", "space_group": "Imm2", "property": "orbital make-up of the electronic states", "method": {"name": "r²SCAN, with Löwdin's projections of the states", "program": "our DFT code", "known_error": "In our tests on 61 crystals, our DFT code and VASP agreed within 0.05 eV on a centre and 1 point on a share nine times in ten, but another choice of orbitals often changes a share by 10 to 60% of itself, and typically moves a centre by 0.1 eV, or by 0.3 for an early metal's d and 0.7 for a metal's p."}, "notes": ["Our DFT code projects the states on free atoms' orbitals, made orthogonal by Löwdin's method, and our own script averages over energy, so counts and shares are approximate.", "A shell's centre is the mean energy of the middle 80% of its filled states, over all its element's atoms, and its marks are the means around their 10% and 90% points. Its count includes its share of the bonds, so a formally empty shell has one too.", "Energies are from the Fermi level, and states are counted down to −17 eV. A shell may have gaps between its marks, so its centre is a mean and needn't be a level. Weight in a distant band can pull a mark far out, and the centre too.", "Densities of states are of both spins, and are converged to about 5%, except beside narrow peaks and in dips. Those at the Fermi level are averaged over about 0.1 eV, so beside a steep edge they take in its tail.", "The rest of the states lies in shells that aren't named, such as most elements' outer s, or in no orbital, as between the atoms. Most metals' empty p shells aren't projected on, so their neighbours' counts and shares take in part of that weight.", "The empty d shell of Ba is projected on for the shares, and not for the counts.", "The d shell of Ba is wide enough to take in part of the neighbours' states, so its weight at the Fermi level can be too high.", "These states are calculated without spin–orbit coupling, which would split Ba 5p."], "caution": "The crystal's structure or ground state is in some doubt; see the notes after the results.", "values": {"filled_shells": {"Ba 5p": {"electrons_per_atom": 6.0, "centre_eV": -13.87, "lower_mark_eV": -14.3, "upper_mark_eV": -13.3}, "Ga 4s": {"electrons_per_atom": 1.3, "centre_eV": -5.85, "lower_mark_eV": -8.2, "upper_mark_eV": -2.5}, "Ga 4p": {"electrons_per_atom": 2.8, "centre_eV": -1.71, "lower_mark_eV": -7.3, "upper_mark_eV": -0.3}, "Si 3p": {"electrons_per_atom": 3.3, "centre_eV": -2.27, "lower_mark_eV": -6.4, "upper_mark_eV": -0.6}}, "states_at_the_fermi_level_per_eV_per_atom": 0.47, "mean_states_per_eV_per_atom_in_ranges_from_the_fermi_level": {"−1.5 to 0 eV": 0.73, "−0.3 to 0 eV": 0.65, "0 to 0.3 eV": 0.44, "0 to 1.5 eV": 0.58}, "shares_at_the_fermi_level_percent": {"Ba 5d": 45, "Ga 4p": 42, "Si 3p": 7, "Ga 4s": 1, "the rest": 5}, "states_at_the_fermi_level_per_eV_per_atom_of_its_element": {"Ba 5d": 0.49, "Ga 4s": 0.014, "Ga 4p": 0.46, "Si 3p": 0.22}}, "structure": {"cell": {"a": 4.354, "b": 5.026, "c": 20.439}, "sites": [["Ba", "2a", 0, 0, 0], ["Ba", "2a", 0, 0, 0.3603], ["Ba", "2b", 0, 0.5, 0.6768], ["Ga", "2a", 0, 0, 0.5511], ["Ga", "2a", 0, 0, 0.8061], ["Ga", "2b", 0, 0.5, 0.2403], ["Si", "2b", 0, 0.5, 0.1185]], "relaxed_in": "r²SCAN", "starting_structure": "a calculated one from the Alexandria database"}, "ground_state": {"method": "r²SCAN", "program": "our DFT code", "energy_above_hull_meV_per_atom": 28, "magnetic_order": "ferromagnetic", "kind_of_order_is_decided_in_this_method": false}, "notes_on_the_results": {"notes": ["Within 1.5 eV of the Fermi level the density of states, per eV and atom and averaged over about 0.1 eV, is highest (1.11) at −0.50 eV. It stays above half of that from −0.83 to −0.12 eV. Within 1.5 eV of the Fermi level it is lowest (0.33) at −0.95 eV.", "The remaining notes are on the crystal's structure and ground state.", "The magnetic order is undecided, since no order with opposed spins was tried. DFT often gives a metal weak moments that the real one lacks, so this one's may not be real."]}, "run_times": {"this_property": ["Our DFT code, r²SCAN single point with density of states, 4 runs (7 atoms, 16×16×16 k-mesh for the density of states, spin-polarised): from 3.1 min (8×8×8 k-mesh) to 6.8 min (13×13×13 k-mesh) on 16 vCPUs (AMD EPYC), summing to 19 min.", "Of these, the runs added for the analysis of the shells (methods run: r²SCAN) used 2.3 vCPU-hours.", "Of these, the runs added for the analysis of the Fermi level (methods run: r²SCAN) used 2.6 vCPU-hours.", "A calculation may also rest on runs that weren't added for it."]}}